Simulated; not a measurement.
{"formula": "AuIrS2", "space_group": "P6_3/mmc", "property": "effective masses", "method": {"name": "r²SCAN without spin–orbit coupling or phonons, as the bare bands' conductivity masses, averaged over each edge's carriers at 300 K", "program": "The DFT code and BoltzTraP2 26.3.1", "known_error": "In our tests against HSE06 with spin–orbit coupling, r²SCAN's mean masses were 8% off for the electrons of 12 semiconductors and 13% off for the holes of nine, which were mostly too light."}, "notes": ["A carrier's mass is the harmonic mean over directions.", "The distance to the next band is the least at one k-point, among the states within 0.1 eV of the edge.", "Coordinates of k are in the reciprocal axes of the conventional cell.", "The remaining notes are on the crystal's structure and ground state.", "The gap in r²SCAN is typically 20 to 30% too narrow, by our tests."], "structure": {"cell": {"a": 3.58, "c": 13.851}, "sites": [["Au", "2c", "1/3", "2/3", 0.25], ["Ir", "2a", 0, 0, 0], ["S", "4f", "1/3", "2/3", 0.0837]], "relaxed_in": "r²SCAN", "starting_structure": "a calculated one from the Alexandria database"}, "values": {"electron_mass_mₑ": 0.42, "electron_masses_by_direction_mₑ": {"in the ab plane": 0.49, "along c": 0.33}, "electron_density_of_states_mass_mₑ": 1.5, "effective_density_of_conduction_states_at_300_K_per_cm3": 4.4e+19, "conduction_bottom_at": "near k = (0.32, 0, 0)", "distance_to_the_next_conduction_band_eV": 1.04, "hole_mass_mₑ": 0.7, "hole_masses_by_direction_mₑ": {"in the ab plane": 1.2, "along c": 0.39}, "hole_density_of_states_mass_mₑ": 3.0, "effective_density_of_valence_states_at_300_K_per_cm3": 1.3e+20, "valence_top_at": "near k = (0.17, 0, 0)", "distance_to_the_next_valence_band_eV": 0.03}, "ground_state": {"method": "r²SCAN", "program": "dft", "energy_above_hull_meV_per_atom": 0, "magnetic_order": "none"}, "run_times": {"this_property": ["r²SCAN single point with band energies, 3 runs (8 atoms, 98 k-points): from 8 s (bands at 2 k-points) to 15 s (bands at 61 k-points) on 4 vCPUs (AMD EPYC), summing to 33 s.", "r²SCAN single point with band energies, 4 runs (8 atoms, 98 k-points): from 8 s (bands at 246 k-points) to 15 s (bands at 320 k-points) on 16 vCPUs (AMD EPYC), summing to 42 s.", "BoltzTraP2, band interpolation and Boltzmann transport (8 atoms, 3 bands, 509 irreducible k-points): 29 s on 4 vCPUs (AMD EPYC).", "Together these used 15 vCPU-minutes."]}}